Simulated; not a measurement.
{"title": "Later ligand exchange, on hydroxylated anatase TiO₂(001), with 4.7 terminal OH per nm²: first Ti(OMe)₄ monomer binds at O–H and loses OMe as MeOH; and in this step the grafted group loses OMe as MeOH to another O–H", "sort": "later ligand exchange", "process": "Steps of this sort occur in a precursor's half-cycle of atomic layer deposition. These molecules and this surface are one of many combinations that were calculated for comparison, and need not be a working process.", "equation": "O–H* + O–Ti(OMe)₃* → (O)₂Ti(OMe)₂* + MeOH", "notation": "A star marks what is bound to the surface. The atoms before a grafted atom count the surface's hydrogens that its ligands have taken, and it may be bonded to more. OMe is methoxo.", "surface": "hydroxylated anatase TiO₂(001), with 4.7 terminal OH per nm², carrying the product of O–H* + Ti(OMe)₄ → O–Ti(OMe)₃* + MeOH. Its Ti atom is bonded to one O and one OH of the face's own", "molecules": ["Ti(OMe)₄, tetramethoxotitanium", "MeOH, methanol"], "series": [{"series": "on several surfaces: first Ti(OMe)₄ monomer binds at X–H and loses OMe as MeOH; and in this step the grafted group loses OMe as MeOH to another X–H", "what_changes": "the surface", "here": "hydroxylated anatase TiO₂(001), with 4.7 terminal OH per nm²"}, {"series": "on hydroxylated anatase TiO₂(001), with 4.7 terminal OH per nm²: first TiL₄ binds at O–H and loses L as HL; and in this step the grafted group loses L as HL to another O–H", "what_changes": "the ligand L", "here": "OMe"}, {"series": "on hydroxylated anatase TiO₂(001), with 4.7 terminal OH per nm²: first a precursor of Ti binds at O–H and loses OMe as MeOH; and in this step the grafted group loses OMe as MeOH to another O–H", "what_changes": "the rest of the precursor", "here": "Ti(OMe)₄ monomer"}, {"series": "on hydroxylated anatase TiO₂(001), with 4.7 terminal OH per nm²: Ti(OMe)₄ monomer loses one OMe after another, the first as it arrives from the gas", "what_changes": "the number of ligands already lost", "here": 1}], "method": {"slab": "The slab was cut from the bulk crystal, with 4 trilayers, of which the lowest 2 are held. Split water has opened every third row of its Ti–O–Ti bridges, at places that were sought with the learned potential PET-MAD and ranked in r²SCAN+rVV10. Its back has the same ending, which is held too. The cell has r²SCAN+rVV10's own lattice constants. The spacing of the opened rows is this cell's, and the slab leaves out the real clean face's reconstruction. One OH in six gives no hydrogen bond. For this record DFT relaxed all but the 63 held atoms of the slab's 141 (Ti₃₇C₃H₂₀O₈₁), in a periodic cell of 11.33 by 11.33 Å at 90° (1.28 nm²) that is 27.5 Å high.", "dft": "Plane-wave PAW DFT in our DFT code, with a cutoff of 540 eV (around which the plane waves fade out), a 2×2 mesh of k-points shifted from Γ by 0.5 and 0.5 of a step, Gaussian smearing of 0.01 eV and a dipole correction. Each gas is one molecule in a box, at the same cutoff. Structures were converged on r²SCAN+rVV10's own forces, to 0.03 eV/Å unless a doubt says otherwise, by our optimiser, in which a learned potential only chooses the next point. Each energy is then a single point with a search for lower electronic states, magnetic ones included. The values in HSE06-D3(BJ), rev-vdW-DF2, RPBE and ωB97M-V are such single points on r²SCAN+rVV10's structures, and not those methods' own minima or saddles. RPBE has no dispersion term, so can put a state that dispersion binds, as it does a large adsorbed molecule, far too high.", "search": "Paths were searched with the potential PET-MAD (PET-MAD-S 1.6, learned from r²SCAN without spin), with D3(BJ) added. From 27 choices of reacting atoms it relaxed 219 poses with the bonds half made, tried to climb from 32 of them to saddles, and drove the bonds from 20 other starts, and found 38 paths, repeats included. The choices were of these sorts: at an OH bonded to two Ti, with that group's own hydrogen; at an OH bonded to one Ti, with that group's own hydrogen; at an OH bonded to one Ti, with the proton of a neighbour, an OH bonded to one Ti; at an O atom bonded to three Ti, with the proton of a neighbour, an OH bonded to one Ti. A second learned potential made 187 further searches for saddles. 8 of the lowest paths were then tried in DFT. The record gives one that runs downhill from the gas if there is one, and otherwise the lowest, preferring those without side reactions. Each saddle has a negative curvature in DFT, and was followed down on both sides. A lower path, or another reaction altogether, may exist.", "zero_point_terms": "They are harmonic, from the vibrations of 17 atoms at and around the reacting bonds, with all the others held. Each is for r²SCAN+rVV10's own states, and needn't suit a method whose value is between others.", "warnings": "The optimiser's points go through the program's interface for dynamics, which can warn of a trajectory's energy whenever the search jumps to an unrelated structure. A real change of electronic state at a given structure shows against its single point, and is then listed as a doubt."}, "known_errors": ["This sort of step missed our check against measurements. Against 4 measured apparent activation energies, of silanes with silica's OH and of water with Al–CH₃, with zero-point terms added, r²SCAN+rVV10 was off by 0.27 eV on average (31% of their mean size), and too low in 2. On the same structures the error was 0.26 eV (30%) in HSE06-D3(BJ), 0.28 eV (33%) in rev-vdW-DF2, 0.48 eV (56%) in RPBE. Of 5 differences over 0.3 eV between those cases, r²SCAN+rVV10 had the right sign in 3, and was off by 0.45 eV (55%) on average. One reference was measured in supercritical CO₂, and one is our slope through two measured rates. No barrier of a metal precursor, or on a nitride, was checked. As a rough test of energies, one molecule's ligand exchanges in r²SCAN+rVV10 released this share of a whole cycle's measured heat, which includes the film's condensation: 72% for Al₂O₃.", "In 97 random steps of this kind, searched with one potential, a second search with twice the tries found a path more than 0.1 eV lower, or one with no barrier, in 16, where barriers averaged 0.9 eV. Three slower ones hadn't ended, and neither search can find a mechanism that wasn't among its routes.", "On our structures, mostly of non-metals, VASP's single points repeated 133 of r²SCAN+rVV10's barriers to 0.008 eV on average (1% of their mean size), and 159 reaction energies to 0.012 eV (1%). A finer k-mesh moved such values by under 0.01 eV on average (under 1%), and by 0.17 eV at most.", "Energies are electronic ones, extrapolated to no smearing, with no zero-point, thermal or entropy terms and no spin–orbit coupling. They hold for this slab and coverage, and the slab's size wasn't varied for this case."], "doubts": ["Some of these results are doubtful; see the notes after them."], "reacting_bonds": {"site_and_mechanism": "at an OH bonded to one Ti, with the proton of a neighbour, an OH bonded to one Ti", "bonds_to_form": ["H120–O138", "Ti126–O115"], "bonds_to_break": ["O117–H120"], "bonds_free_to_break_or_stay": ["Ti126–O138"]}, "outcome": "One saddle was found on the path. The path's largest rise is from the surface before the step to the products apart.", "values": [{"quantity": "barrier"}, {"quantity": "reverse barrier"}, {"quantity": "largest rise", "definition": "Each method's own largest rise from one state to a later one, between the reactants and the products, among the states that it calculated. In r²SCAN+rVV10 it's from the surface before the step to the products apart.", "eV": {"r²SCAN+rVV10": 1.16, "HSE06-D3(BJ)": 1.23, "rev-vdW-DF2": 1.1, "RPBE": 1.0, "ωB97M-V": 1.14}, "agreement": "The slab's 4 methods with dispersion span 0.13 eV, or 11% of r²SCAN+rVV10's value.", "zero_point_term_to_add_eV": {"r²SCAN+rVV10": -0.01}}, {"quantity": "reaction energy", "definition": "The energy of the products apart less that of the surface before the step. It's negative where the step releases energy. The surface after was relaxed from this path's end, and may not be in its lowest form.", "eV": {"r²SCAN+rVV10": 1.16, "HSE06-D3(BJ)": 1.23, "rev-vdW-DF2": 1.1, "RPBE": 0.67, "ωB97M-V": 1.14}, "agreement": "The slab's 4 methods with dispersion agree on the sign, and span 0.13 eV, or 11% of r²SCAN+rVV10's value. RPBE, without dispersion, has the same sign as r²SCAN+rVV10.", "zero_point_term_to_add_eV": {"r²SCAN+rVV10": -0.01}}, {"quantity": "reaction energy to the lowest product found", "definition": "The same equation's energy, to the lowest product of a separate search over sites and conformers, which a learned potential proposed and DFT relaxed. No path to that product was calculated. This case's series take this value. Its route or site, before it relaxed: at an OH bonded to two Ti, with that group's own hydrogen. In it Ti105 is bonded to O116, O113, O96, O93 and O87; O122 is bonded to Ti106 and Ti126; Ti126 is bonded to O133, O116, O122 and O138.", "eV": {"r²SCAN+rVV10": 0.93, "HSE06-D3(BJ)": 0.68, "rev-vdW-DF2": 0.69, "RPBE": -0.45, "ωB97M-V": 0.85}, "agreement": "The slab's 4 methods with dispersion agree on the sign, and span 0.25 eV, or 27% of r²SCAN+rVV10's value. RPBE, without dispersion, has the opposite sign to r²SCAN+rVV10."}, {"quantity": "reaction energy before anything leaves", "definition": "The energy of the path's end less that of the surface before the step.", "eV": {"r²SCAN+rVV10": 0.63, "HSE06-D3(BJ)": 0.8, "rev-vdW-DF2": 0.66, "RPBE": 0.97, "ωB97M-V": 0.74}, "agreement": "The slab's 4 methods with dispersion agree on the sign, and span 0.17 eV, or 27% of r²SCAN+rVV10's value. RPBE, without dispersion, has the same sign as r²SCAN+rVV10.", "zero_point_term_to_add_eV": {"r²SCAN+rVV10": 0.04}}, {"quantity": "desorption energy of what leaves", "definition": "The energy of the products apart less that of the path's end. It includes the surface's relaxation afterwards, and no barrier to it was searched for.", "eV": {"r²SCAN+rVV10": 0.53, "HSE06-D3(BJ)": 0.43, "rev-vdW-DF2": 0.44, "RPBE": -0.3, "ωB97M-V": 0.4}, "agreement": "The slab's 4 methods with dispersion agree on the sign, and span 0.13 eV, or 25% of r²SCAN+rVV10's value. RPBE, without dispersion, has the opposite sign to r²SCAN+rVV10.", "zero_point_term_to_add_eV": {"r²SCAN+rVV10": -0.05}}], "states": {"about": "All of these are r²SCAN+rVV10's, unless a key names another method. An atom's number is its place in the cell, and a bonded neighbour is any atom within about 1.3 times the sum of the covalent radii, which at a saddle can be a mere contact. Energies count from the surface before the step, with any arriving gas far away. An imaginary wavenumber is from DFT's curvature along a direction that the optimiser's model gave, so its size is a lower limit. Stiff vibrations are the harmonic ones above 1300 cm⁻¹, of the atoms around the reacting bonds alone. A slab's gap and edges are those of the whole thin slab at its k-points, surface states and underside included, so they aren't the material's own. Those points omit Γ, so they can overstate even the slab's gap, and serve only to compare states. Where a molecule has no bound empty level, its LUMO is a state of its box. The dipole is the whole cell's, and is positive where its positive end is on top.", "in_order": [{"state": "the surface before the step", "is": "a minimum", "energy_eV": 0.0, "lengths_Å": {"H120–O138": 2.89, "Ti126–O115": 3.95, "O117–H120": 1.0, "Ti126–O138": 1.83}, "bonded_neighbours_Å": {"O115": "H123 0.99, Ti103 1.83", "O117": "H120 1.00, Ti107 1.79", "H120": "O117 1.00", "Ti126": "O133 1.79, O138 1.83, O116 1.88, O128 1.95, O122 2.00", "O138": "C137 1.42, Ti126 1.83"}, "bader_charges_e": {"O115": -1.2, "O117": -1.18, "H120": 0.65, "Ti126": 2.3, "O138": -1.15}, "gap_eV": {"r²SCAN+rVV10": 2.86, "HSE06-D3(BJ)": 4.01}, "band_edges_from_the_vacuum_eV": {"r²SCAN+rVV10": {"highest_filled": -6.71, "lowest_empty": -3.85}, "HSE06-D3(BJ)": {"highest_filled": -7.5, "lowest_empty": -3.49}}, "dipole_e_Å": 0.75}, {"state": "the path's start", "is": "a minimum", "energy_eV": 0.14, "lengths_Å": {"H120–O138": 1.72, "Ti126–O115": 4.0, "O117–H120": 0.99, "Ti126–O138": 1.84}}, {"state": "the saddle", "is": "a saddle", "energy_eV": 0.65, "lengths_Å": {"H120–O138": 1.2, "Ti126–O115": 2.29, "O117–H120": 1.18, "Ti126–O138": 2.0}, "angles_deg": {"O117–H120–O138": 169, "Ti126–O138–H120": 113, "O138–Ti126–O115": 75}, "imaginary_wavenumber_per_cm": 340, "bonded_neighbours_Å": {"O115": "H123 0.99, Ti103 1.91, Ti126 2.29", "O117": "H120 1.18, Ti107 1.78", "H120": "O117 1.18, O138 1.20", "Ti126": "O133 1.81, O116 1.87, O128 1.97, O138 2.00, O122 2.06, O115 2.29", "O138": "H120 1.20, C137 1.42, Ti126 2.00"}, "bader_charges_e": {"O115": -1.24, "O117": -1.17, "H120": 0.64, "Ti126": 2.31, "O138": -1.19}, "gap_eV": {"r²SCAN+rVV10": 2.78, "HSE06-D3(BJ)": 3.92}, "dipole_e_Å": 0.66}, {"state": "the path's end", "is": "a minimum", "energy_eV": 0.63, "lengths_Å": {"H120–O138": 1.04, "Ti126–O115": 2.2, "O117–H120": 1.42, "Ti126–O138": 2.09}, "bonded_neighbours_Å": {"O115": "H123 1.01, Ti103 1.93, Ti126 2.20", "O117": "Ti107 1.74", "H120": "O138 1.04", "Ti126": "O133 1.82, O116 1.85, O128 1.96, O122 2.07, O138 2.09, O115 2.20", "O138": "H120 1.04, C137 1.42, Ti126 2.09"}, "bader_charges_e": {"O115": -1.26, "O117": -1.14, "H120": 0.65, "Ti126": 2.31, "O138": -1.21}, "gap_eV": {"r²SCAN+rVV10": 2.82, "HSE06-D3(BJ)": 3.97}, "dipole_e_Å": 0.74}, {"state": "the surface after the step", "is": "a minimum", "lengths_Å": {"Ti126–O115": 1.89}, "stiff_vibrations_per_cm": [3357, 3810], "bonded_neighbours_Å": {"O115": "Ti103 1.83, Ti126 1.89", "O117": "H123 0.98, Ti107 1.81", "Ti126": "O133 1.81, O115 1.89, O116 1.90, O128 1.94, O122 2.05"}, "bader_charges_e": {"O115": -1.17, "O117": -1.19, "Ti126": 2.29}, "gap_eV": {"r²SCAN+rVV10": 2.87, "HSE06-D3(BJ)": 4.02}, "band_edges_from_the_vacuum_eV": {"r²SCAN+rVV10": {"highest_filled": -6.97, "lowest_empty": -4.1}, "HSE06-D3(BJ)": {"highest_filled": -7.76, "lowest_empty": -3.74}}, "dipole_e_Å": 0.58, "other_bonds_since_the_reactants": "O117–H123 formed, and O115–H123 parted"}, {"state": "the leaving gas", "is": "a molecule of CH₄O", "lengths_Å": {"H120–O138": 0.96}, "stiff_vibrations_per_cm": [1376, 1475, 1495, 1508, 2989, 3037, 3113, 3832], "bonded_neighbours_Å": {"H120": "O138 0.96", "O138": "H120 0.96, C137 1.42"}, "bader_charges_e": {"H120": 0.56, "O138": -1.11}, "homo_lumo_gap_eV": {"r²SCAN+rVV10": 6.43, "HSE06-D3(BJ)": 7.07}}]}, "structures": {"about": "Positions in Å of the reacting groups and the atoms that hold them, with the vacuum along +z. The slab is periodic in its plane, so two bonded atoms may be printed a cell apart. The minima and saddles are r²SCAN+rVV10's.", "the path's start": "Ti103 3.80 6.11 15.52; Ti107 3.76 1.44 15.50; O115 3.89 5.12 16.99; O116 0.00 3.85 16.00; O117 3.89 2.52 16.97; H120 3.10 2.68 17.55; O122 -0.18 1.88 17.47; H123 4.03 4.14 16.97; Ti126 0.22 3.79 17.85; O128 0.32 5.72 17.52; O133 -0.88 3.95 19.25; C137 2.52 3.95 19.68; O138 1.90 3.45 18.51; H139 1.78 4.22 20.43; H140 3.13 4.82 19.43; H141 3.17 3.17 20.10", "the saddle": "Ti103 3.70 6.00 15.48; Ti107 3.84 1.33 15.49; O115 3.12 4.74 16.78; O116 0.28 3.98 15.92; O117 4.23 2.40 16.85; H120 3.44 2.54 17.73; O122 0.17 2.10 17.39; H123 3.75 3.98 16.82; Ti126 1.13 3.92 17.58; O128 0.65 5.82 17.41; O133 0.30 4.02 19.19; C137 2.35 1.80 19.43; O138 2.55 2.83 18.47; H139 1.47 2.03 20.03; H140 3.23 1.75 20.08; H141 2.23 0.83 18.93", "the path's end": "Ti103 3.70 5.98 15.49; Ti107 3.85 1.32 15.49; O115 3.09 4.69 16.79; O116 0.27 3.98 15.92; O117 4.25 2.42 16.79; H120 3.38 2.55 17.91; O122 0.24 2.09 17.39; H123 3.71 3.90 16.78; Ti126 1.16 3.94 17.54; O128 0.65 5.82 17.40; O133 0.37 4.03 19.18; C137 2.38 1.77 19.48; O138 2.61 2.82 18.55; H139 1.49 2.02 20.06; H140 3.23 1.69 20.16; H141 2.25 0.81 18.96"}, "notes_on_the_results": {"doubts": ["By the surface after the step, O115–H123 parted too. The equation doesn't show that, and the energies include it.", "The step draws O122 and O115, which are to hold Ti126, from 4.8 to 3.7 Å apart. Its energies include any strain of that, and may be far lower at a closer pair."]}, "run_times": ["search for the lowest product with the learned potential PET-MAD and D3(BJ), 2 runs (141 to 147 atoms): 811 to 884 s each on 16 vCPUs (AMD EPYC, Intel Xeon).", "first guesses at the step's saddles with the learned potential PET-MAD and D3(BJ), 2 runs (141 to 147 atoms): 693 to 1,020 s each on 16 vCPUs (AMD EPYC).", "relaxations with a learned potential, and not DFT, 2 runs (135 to 141 atoms): 19 to 49 s each on one shared H100.", "checks of the proposed structures with the learned potential PET-MAD and D3(BJ), 3 runs (141 to 147 atoms): 77 to 564 s each on 8 vCPUs (AMD EPYC, Intel Xeon).", "r²SCAN+rVV10 relaxation in our DFT code, with the learned potential PET-MAD choosing the steps, 11 runs (126 to 141 atoms): 74 to 389 s each on 16 vCPUs (AMD EPYC, Intel Xeon).", "r²SCAN+rVV10 single point in our DFT code, with a search for lower electronic states, 16 runs (126 to 141 atoms): 214 to 614 s each on 16 vCPUs (AMD EPYC, Intel Xeon).", "r²SCAN+rVV10 relaxation of a molecule in our DFT code, with the learned potential PET-MAD choosing the steps (21 atoms): 95 s on 16 vCPUs (AMD EPYC).", "r²SCAN+rVV10 single point of a molecule in our DFT code, with a search for lower electronic states (21 atoms): 56 s on 16 vCPUs (AMD EPYC).", "search for the step's paths with the learned potential PET-MAD and D3(BJ) (141 atoms): 7,441 s on 16 vCPUs (AMD EPYC).", "searches for saddles and their ends with a learned potential, and not DFT, 3 runs (141 atoms): 47 to 323 s each on one shared H100.", "turning groups about their bonds, with no energies: 3 s on 4 vCPUs (AMD EPYC).", "r²SCAN+rVV10 search for saddles and their ends in our DFT code, with the learned potential PET-MAD choosing the steps (141 atoms): 2,658 s on 16 vCPUs (AMD EPYC).", "r²SCAN+rVV10 relaxation of a molecule in our DFT code, with the learned potential PET-MAD choosing the steps, 2 runs (6 atoms): 14 to 27 s each on 8 vCPUs (AMD EPYC).", "r²SCAN+rVV10 single point of a molecule in our DFT code, with a search for lower electronic states, 2 runs (6 atoms): 20 to 22 s each on 8 vCPUs (AMD EPYC).", "rev-vdW-DF2 single point in our DFT code, with a search for lower electronic states, 2 runs (135 to 141 atoms): 189 to 215 s each on 16 vCPUs (AMD EPYC, Intel Xeon).", "RPBE single point in our DFT code, with a search for lower electronic states, 2 runs (135 to 141 atoms): 127 to 163 s each on 16 vCPUs (AMD EPYC, Intel Xeon).", "HSE06-D3(BJ) single point in our DFT code, with a search for lower electronic states, 2 runs (135 to 141 atoms): 37 to 42 s each on one H100.", "ωB97M-V single point in our DFT code, with a search for lower electronic states, 2 runs (135 to 141 atoms): 83 to 106 s each on one H100.", "rev-vdW-DF2 single point of a molecule in our DFT code, with a search for lower electronic states (6 atoms): 23 s on 8 vCPUs (Intel Xeon).", "RPBE single point of a molecule in our DFT code, with a search for lower electronic states (6 atoms): 14 s on 8 vCPUs (Intel Xeon).", "HSE06-D3(BJ) single point of a molecule in our DFT code, with a search for lower electronic states (6 atoms): 24 s on 8 vCPUs (Intel Xeon).", "ωB97M-V single point of a molecule in our DFT code, with a search for lower electronic states (6 atoms): 50 s on 8 vCPUs (AMD EPYC).", "rev-vdW-DF2 single points on 3 structures in our DFT code, with a search for lower electronic states (141 atoms): 547 s on 16 vCPUs (Intel Xeon).", "RPBE single points on 3 structures in our DFT code, with a search for lower electronic states (141 atoms): 613 s on 16 vCPUs (Intel Xeon).", "HSE06-D3(BJ) single points on 3 structures in our DFT code, with a search for lower electronic states (141 atoms): 9,522 s on 16 vCPUs (Intel Xeon Platinum 8488C).", "ωB97M-V single points on 3 structures in our DFT code, with a search for lower electronic states (141 atoms): 290 s on one H100.", "r²SCAN+rVV10 force constants by finite differences in our DFT code, 4 runs (135 to 141 atoms): 1,755 to 2,834 s each on 16 vCPUs (AMD EPYC).", "r²SCAN+rVV10 force constants by finite differences in our DFT code (6 atoms): 142 s on 8 vCPUs (Intel Xeon)."]}